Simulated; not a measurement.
{"formula": "Ir4Ag2B3", "space_group": "Amm2", "property": "Bader charges", "method": {"name": "r²SCAN, with Bader's analysis of the density", "program": "our DFT code", "known_error": "In our tests on over 100 crystals, our DFT code's and VASP's mean charges of an element differed by 0.01 e in the median, and by about 0.3 e at most, in perchlorates, where our DFT code's match a calculation with all the electrons."}, "notes": ["Sites are numbered by element in the order of the structure's list, and are given only where an element's atoms differ by 0.05 e or more.", "A Bader charge is not an oxidation state: in a salt it's usually smaller, and in an alloy it also counts how the atoms share the space.", "Our own script averages the atoms' charges, and gives any maximum of the density on a bond between two like atoms of a non-metal or metalloid to those atoms.", "Electrons between the atoms, as in an electride, count as an atom's unless the density has a maximum there.", "The values leave out spin–orbit coupling."], "structure": {"cell": {"a": 2.811, "b": 2.836, "c": 28.235}, "sites": [["Ir", "2a", 0, 0, 0], ["Ir", "2a", 0, 0, 0.4109], ["Ir", "2b", 0.5, 0, 0.0908], ["Ir", "2b", 0.5, 0, 0.682], ["Ag", "2a", 0, 0, 0.2593], ["Ag", "2b", 0.5, 0, 0.8342], ["B", "2a", 0, 0, 0.1531], ["B", "2a", 0, 0, 0.5554], ["B", "2b", 0.5, 0, 0.9419]], "relaxed_in": "r²SCAN", "starting_structure": "a calculated one, made by putting other elements into a structure from the Materials Project or the Crystallography Open Database and relaxing it with the learned potential PET-OMat"}, "values": {"mean_charges_e": {"Ir": -0.27, "Ag": 0.11, "B": 0.28}, "charges_of_unlike_sites_e": {"Ir1": -0.18, "Ir2": -0.34, "Ir3": -0.21, "Ir4": -0.34}, "mean_basin_volumes_Å3": {"Ir": 15.6, "Ag": 16.0, "B": 6.1}}, "ground_state": {"method": "r²SCAN", "program": "our DFT code", "energy_above_hull_meV_per_atom": 21, "magnetic_order": "none"}, "run_times": {"this_property": ["Our DFT code, r²SCAN single point with Bader charges (9 atoms, 784 k-points): 76 s on 4 vCPUs (AMD EPYC)."]}}